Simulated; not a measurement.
{"formula": "Mg8CuZn2", "space_group": "C2/m", "property": "Bader charges", "method": {"name": "r²SCAN, with Bader's analysis of the density", "program": "our DFT code", "known_error": "In our tests on over 100 crystals, our DFT code's and VASP's mean charges of an element differed by 0.01 e in the median, and by about 0.3 e at most, in perchlorates, where our DFT code's match a calculation with all the electrons."}, "notes": ["Sites are numbered by element in the order of the structure's list, and are given only where an element's atoms differ by 0.05 e or more.", "A Bader charge is not an oxidation state: in a salt it's usually smaller, and in an alloy it also counts how the atoms share the space.", "Our own script averages the atoms' charges, and gives any maximum of the density on a bond between two like atoms of a non-metal or metalloid to those atoms.", "Electrons between the atoms, as in an electride, count as an atom's unless the density has a maximum there."], "structure": {"cell": {"a": 15.39, "b": 4.598, "c": 6.538, "beta": 112.67}, "sites": [["Mg", "4i", 0.1008, 0, 0.4359], ["Mg", "4i", 0.162, 0, 0.9337], ["Mg", "4i", 0.3106, 0, 0.7351], ["Mg", "4i", 0.4797, 0, 0.22], ["Cu", "2a", 0, 0, 0], ["Zn", "4i", 0.3194, 0, 0.3212]], "relaxed_in": "r²SCAN", "starting_structure": "a calculated one from the Alexandria database"}, "values": {"mean_charges_e": {"Mg": 1.34, "Cu": -3.83, "Zn": -3.43}, "charges_of_unlike_sites_e": {"Mg1": 1.31, "Mg2": 1.37, "Mg3": 1.34, "Mg4": 1.32}, "mean_basin_volumes_Å3": {"Mg": 8.8, "Cu": 48.6, "Zn": 47.4}}, "ground_state": {"method": "r²SCAN", "program": "our DFT code", "energy_above_hull_meV_per_atom": 53, "magnetic_order": "none"}, "run_times": {"this_property": ["Our DFT code, r²SCAN single point with Bader charges (11 atoms, 432 k-points): 16 s on 16 vCPUs (AMD EPYC)."]}}